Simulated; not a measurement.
{"formula": "La2IrAgZn4", "space_group": "Amm2", "property": "Mössbauer parameters", "of": {"nucleus": "193Ir"}, "method": {"name": "r²SCAN", "program": "dft", "known_error": "These runs use's own PAW data, which differ from the ground state's."}, "notes": ["Spin–orbit coupling is left out, which can move the gradients at and beside Ir. In our tests it moved some heavy elements' by next to nothing, and Bi's in Bi₂Se₃ by over half."], "values": {"sites": {"Ir": {"isomer_shift_mm_per_s": 0.78, "quadrupole_splitting_mm_per_s": 5.97, "Vzz_1e21_V_per_m2": 38.4, "asymmetry": 0.22, "Vzz_axis": "along c (towards a neighbouring La)"}}}, "structure": {"cell": {"a": 7.159, "b": 4.466, "c": 10.029}, "sites": [["La", "2a", 0, 0, 0], ["La", "2b", 0.5, 0, 0.1506], ["Ir", "2a", 0, 0, 0.2771], ["Ag", "2b", 0.5, 0, 0.8593], ["Zn", "4c", 0.1844, 0, 0.7096], ["Zn", "4c", 0.3045, 0, 0.4321]], "relaxed_in": "r²SCAN", "starting_structure": "a calculated one from the Open Quantum Materials Database"}, "ground_state": {"method": "r²SCAN", "program": "dft", "energy_above_hull_meV_per_atom": 44, "magnetic_order": "none"}, "notes_on_the_results": {"notes": ["The parameters are for atoms at rest. Velocities are for the γ ray of 73 keV. The splitting has the sign of eQVzz, for the ground level's tabulated quadrupole moment Q of +751 mb (Stone, IAEA, INDC(NDS)-0833, 2021).", "By Löwdin's projections in the DFT code, Ir's d orbitals hold 8.38 electrons, and dxy + dx²−y² − (dxz + dyz)/2 − dz² is +0.04, with z along the axis of Vzz. These counts move charge from anions to cations, so they compare only between sites with like neighbours, and to about 0.03 electron. A positive imbalance makes Vzz more positive, but uneven p orbitals, which aren't counted, often outweigh it.", "The isomer shift is against Ir metal, from the density at the nucleus by a straight line that is fitted to the measured shifts of 7 sites. So few sites make the known error itself unsure, and five of them are complex ions, which we calculated in salts of our own choice."]}, "run_times": {"this_property": ["r²SCAN single point with electric field gradients (8 atoms, 2,700 k-points): 4.4 min on 4 vCPUs (Intel Xeon).", "r²SCAN single point with electric field gradients on a coarser k-mesh as a check (8 atoms, 1,344 k-points): 83 s on 4 vCPUs (Intel Xeon).", "r²SCAN single point (8 atoms, 576 k-points): 69 s on 4 vCPUs (Intel Xeon).", "Together these used 28 vCPU-minutes."]}}